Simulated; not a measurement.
{"formula": "Mn4Ni15Si", "space_group": "P4/mmm", "property": "electric field gradients and quadrupole couplings", "method": {"name": "r²SCAN", "program": "our DFT code", "known_error": "In our tests on 74 crystals, none a known magnet or with a U, 83 quadrupole couplings lay typically 10% from the measured ones, but small ones can be far off, and in four salts with nearly degenerate d orbitals Fe's Mössbauer splittings were mostly 1.6 to 3 times too large."}, "notes": ["The gradients are for atoms at rest. Vzz is the tensor's principal value of largest size. A coupling is the size of eQVzz/h, for the isotope's tabulated quadrupole moment Q (Stone, IAEA, INDC(NDS)-0833, 2021). A site's number counts its element's sites in the structure's order.", "The gradients are those of the magnetic state, whose order, uneven filling of the orbitals or slight distortion can give a site a gradient or an asymmetry that the structure's symmetry forbids. Where it makes a site's atoms differ, the largest is given. An NQR line leaves out the hyperfine field of that order, which would split it.", "The remaining notes are on the crystal's structure and ground state.", "r²SCAN can give a metal moments that are too large, or that the real one lacks, and can choose the wrong order."], "caution": "Some of these results are doubtful; see the notes after them.", "structure": {"cell": {"a": 3.54, "c": 17.586}, "sites": [["Mn", "2g", 0, 0, 0.1972], ["Mn", "2g", 0, 0, 0.3989], ["Ni", "1c", 0.5, 0.5, 0], ["Ni", "2e", 0, 0.5, 0.5], ["Ni", "2h", 0.5, 0.5, 0.1957], ["Ni", "2h", 0.5, 0.5, 0.3988], ["Ni", "4i", 0, 0.5, 0.0947], ["Ni", "4i", 0, 0.5, 0.2976], ["Si", "1a", 0, 0, 0]], "relaxed_in": "r²SCAN", "starting_structure": "a calculated one from the Alexandria database"}, "values": {"sites": {"Mn1": {"Vzz_1e21_V_per_m2": 0.37, "asymmetry": 0.0, "Vzz_axis": "along c", "isotope": "55Mn", "quadrupole_coupling_size_MHz": 2.92, "highest_NQR_line_MHz": 0.875}, "Mn2": {"Vzz_1e21_V_per_m2": -0.05, "asymmetry": 0.0, "Vzz_axis": "along c", "isotope": "55Mn", "quadrupole_coupling_size_MHz": 0.405, "highest_NQR_line_MHz": 0.121}, "Ni1": {"Vzz_1e21_V_per_m2": -2.64, "asymmetry": 0.0, "isotope": "61Ni", "quadrupole_coupling_size_MHz": 10.4, "highest_NQR_line_MHz": 5.18}, "Ni2": {"Vzz_1e21_V_per_m2": 1.05, "asymmetry": 0.23, "isotope": "61Ni", "quadrupole_coupling_size_MHz": 4.11, "highest_NQR_line_MHz": 2.07}, "Ni3": {"Vzz_1e21_V_per_m2": 1.52, "asymmetry": 0.0, "isotope": "61Ni", "quadrupole_coupling_size_MHz": 5.97, "highest_NQR_line_MHz": 2.99}, "Ni4": {"Vzz_1e21_V_per_m2": 1.0, "asymmetry": 0.0, "isotope": "61Ni", "quadrupole_coupling_size_MHz": 3.9, "highest_NQR_line_MHz": 1.95}, "Ni5": {"Vzz_1e21_V_per_m2": -1.24, "asymmetry": 0.92, "isotope": "61Ni", "quadrupole_coupling_size_MHz": 4.87, "highest_NQR_line_MHz": 2.76}, "Ni6": {"Vzz_1e21_V_per_m2": 1.16, "asymmetry": 0.09, "isotope": "61Ni", "quadrupole_coupling_size_MHz": 4.54, "highest_NQR_line_MHz": 2.27}, "Si": {"Vzz_1e21_V_per_m2": -0.13, "asymmetry": 0.0}}}, "ground_state": {"method": "r²SCAN", "program": "our DFT code", "energy_above_hull_meV_per_atom": 3, "magnetic_order": "ferromagnetic"}, "notes_on_the_results": {"notes": ["By Löwdin's projections, Mn1's d orbitals hold 5.71 electrons, and dxy + dx²−y² − (dxz + dyz)/2 − dz² is +0.01, with z along the axis of Vzz; Mn2's d orbitals hold 5.73 electrons, and dxy + dx²−y² − (dxz + dyz)/2 − dz² is 0.00, with z along the axis of Vzz. These counts move charge from anions to cations, so they compare only between sites with like neighbours, and to about 0.03 electron. A positive imbalance makes Vzz more positive, but uneven p orbitals, which aren't counted, often outweigh it.", "The gradient at Ni1, Ni2, Ni3, Ni4, Ni5 and Ni6 is less sure than the known error says. In our repeats of gradients over 0.3 × 10²¹ V/m² that passed our other checks, our DFT code's and VASP's sizes differed by over a quarter at 17 of 48 sites of Ni and 12 of 44 of Ir, against 4% of all others.", "At Ni1, Ni2, Ni3, Ni4, Ni5, Ni6 and Si, a coarser mesh of k-points may change the gradient by up to a quarter, or by 0.04 × 10²¹ V/m² where it is small.", "Where the asymmetry is near 1, Vzz's sign and axis say little."]}, "run_times": {"this_property": ["Our DFT code, r²SCAN single point with electric field gradients, 2 runs (20 atoms, spin-polarised): 48 s (392 k-points) and 4.3 min (900 k-points) on 16 vCPUs.", "Our DFT code, r²SCAN single point (20 atoms, 968 k-points, spin-polarised): 4.9 min on 16 vCPUs (Intel Xeon).", "Together these used 2.7 vCPU-hours."]}}